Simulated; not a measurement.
{"material": "amorphous SiO₂/largely crystalline HfO₂ with an oxide layer of 75% C and 25% La", "family": "dipole layers between amorphous silica and largely crystalline hafnia", "design": {"dopant": "La", "codopant": "C", "share": 75}, "added_cations_1e14_per_cm2": {"C": 5.44, "La": 1.81}, "method": "Learned potentials made this structure. NEP89 quenched the two films, and PET-MAD relaxed them, and then, with every mass set to 25 u, melted the middle of the stack at 5000 K, held it at 3200 K for 4.5 ps, cooled it to 1400 K in 9 ps and then to 100 K, and relaxed it. r²SCAN at 500 eV (PAW, Γ point, dipole correction) then relaxed it for up to 12 steps, towards 0.12 eV/Å. Atoms tagged 0 stayed where the potentials put them, and those tagged 2 moved as one body. The undoped stacks' and crystalline oxides' values were calculated beforehand in the DFT code, with the same PAW files. A threshold shift is the vacuum step of a blank, which is the same stack with a layer of HfO₂, less this stack's. In trials with C alone, no chain of bonds joined the silica to the hafnia in 12 of 16 cells. The shift of such a cell is that of two separate faces with the oxide between them, and not of a bonded gate stack. About half of the carbon was free CO₂.", "check_against_measurements": "This method missed its check: for six elements, differences between mean shifts were 0.32 V off, where 0.25 was allowed and predicting no change gives 0.44. That supports a large change's direction, and not its size. The other quantities are unchecked.", "limits": "There is no silicon channel, gate metal or fixed charge, and the layer was put at the interface by hand. The potentials have no explicit long-range electrostatics. PET-MAD's energies favour large dipoles more than r²SCAN's do, so it probably exaggerates differences between layers. The slab's free faces can set its gap. The melt's height is fixed by an assumed volume for each oxide, which the added thickness mostly repeats.", "note": "This is one small glass. Its step scatters from glass to glass by 0.6 to 1.2 V, depending on the layer, so only the mean of many is a prediction. A state's shares are as the DFT code divides it among the atoms, and another division would give other shares.", "zero_of_the_shifts": "The blank only adds HfO₂ to HfO₂, which should shift nothing, yet its vacuum step lies 0.26 ± 0.05 V from that of the stack with no layer, for an unknown cause. So the zero of these shifts is unsure by about that much, and those from the blank were mostly more negative than the measured ones.", "r2SCAN": {"vacuum_step_hafnia_less_silica_eV": -0.997, "slab_gap_eV": 4.457, "highest_filled_state_shares": {"O": 0.93, "Si": 0.0, "Hf": 0.03, "C": 0.01, "La": 0.03}, "lowest_empty_state_shares": {"O": 0.39, "Si": 0.0, "Hf": 0.61, "C": 0.0, "La": 0.0}, "threshold_shift_V": 0.047, "largest_force_left_eV_per_angstrom": 0.326, "dopants": {"C": {"effective_coordination_number": 2.46, "oxygen_bond_angstrom": 1.221, "share_of_its_oxygens_on_Si": 0.07, "share_of_its_oxygens_on_Hf": 0.27}, "La": {"effective_coordination_number": 5.27, "oxygen_bond_angstrom": 2.414, "share_of_its_oxygens_on_Si": 0.09, "share_of_its_oxygens_on_Hf": 0.45}}, "Si_O_Si_bridges": 47, "oxygens_on_one_Si": 2, "O_O_bonds": 0}, "structure_from_the_learned_potentials": {"cell_angstrom": [10.5, 10.5, 30.0], "elements": "O O O O Si O O Si O O O Si O O Si O O Si O O O O O O O O O O Si O Si O Si O O Si O Si O O O O Si O Si O O Si O O Si Si Si O O Si O O O O O Si Si O Si Si O Si Si Si O O O O O O O O O O Hf Hf Hf Hf Hf O Hf O O Hf Hf O O O O O O O O Hf O O O Hf Hf O Hf O O Hf Hf O Hf O O Hf O O O O O O Hf O O Hf Hf Hf O O Hf Hf Hf O Hf O O O O O O O O O C O La C O O O C C O O O O C O C O La O O O O O", "tags": "01000010101100001000110010110110011101110110101010101000111111100011011021212121222121112212122222112212122111122221211112211211211122221111122111111111111111111111111", "positions_angstrom": [[1.927, 1.31, 7.601], [8.312, 8.492, 12.188], [3.949, 4.829, 5.83], [0.362, 1.265, 5.48], [1.901, 1.433, 5.968], [4.692, 8.739, 5.346], [6.97, 6.198, 12.29], [2.369, 4.428, 5.96], [0.825, 4.213, 11.738], [0.579, 6.617, 7.404], [10.483, 4.095, 15.039], [5.703, 5.45, 11.566], [9.398, 4.539, 7.181], [5.057, 4.369, 8.031], [8.849, 8.543, 6.026], [2.846, 0.21, 5.454], [0.965, 9.447, 11.981], [0.757, 1.27, 8.718], [10.086, 7.746, 5.305], [2.122, 8.178, 5.825], [9.331, 0.44, 12.044], [7.478, 5.393, 15.519], [7.41, 8.107, 5.393], [7.438, 3.297, 8.406], [5.431, 2.669, 10.004], [5.612, 6.641, 6.64], [4.891, 7.885, 9.441], [2.511, 8.109, 10.444], [5.364, 5.053, 6.6], [8.793, 3.779, 11.399], [4.577, 2.781, 11.374], [6.166, 9.104, 7.464], [8.04, 3.655, 6.929], [3.045, 3.126, 11.057], [10.409, 5.137, 9.489], [9.0, 8.295, 9.195], [9.86, 1.13, 7.913], [0.343, 0.299, 12.599], [4.584, 1.272, 11.965], [0.806, 2.485, 9.766], [2.357, 2.89, 5.407], [8.468, 9.712, 9.817], [8.228, 6.987, 11.577], [6.804, 4.389, 6.119], [1.479, 2.841, 11.213], [1.598, 4.3, 7.416], [4.574, 9.105, 11.77], [5.981, 8.136, 6.156], [6.8, 0.091, 11.633], [1.528, 5.65, 5.205], [5.252, 10.487, 11.233], [9.491, 1.085, 6.326], [6.104, 3.84, 9.137], [8.904, 10.156, 5.874], [3.611, 9.394, 7.652], [0.962, 7.053, 5.887], [5.247, 4.019, 12.234], [0.016, 8.136, 9.759], [8.109, 7.154, 9.954], [1.166, 10.432, 9.586], [6.287, 5.119, 10.103], [8.234, 9.939, 11.416], [4.06, 7.862, 10.837], [8.875, 8.168, 7.6], [4.966, 9.235, 8.543], [0.256, 5.11, 7.919], [4.416, 6.453, 11.553], [9.967, 4.782, 11.019], [3.306, 9.262, 6.053], [1.185, 9.036, 10.411], [5.1, 10.457, 9.601], [8.444, 2.309, 6.106], [2.511, 6.596, 24.733], [2.393, 0.147, 21.144], [2.507, 1.347, 24.735], [3.871, 0.091, 19.028], [6.009, 9.036, 24.791], [6.136, 4.41, 17.02], [4.256, 1.386, 22.781], [0.587, 7.142, 16.426], [9.509, 5.225, 23.261], [4.259, 2.639, 24.365], [0.76, 7.888, 24.363], [9.414, 4.202, 19.579], [7.758, 7.889, 24.363], [0.74, 0.364, 19.04], [0.965, 6.732, 20.696], [9.48, 0.137, 21.093], [7.758, 1.389, 22.78], [0.759, 2.638, 24.364], [0.722, 1.634, 20.627], [2.51, 9.036, 24.795], [5.891, 7.916, 20.592], [0.76, 4.11, 22.975], [0.755, 1.387, 22.779], [2.509, 3.788, 24.793], [9.508, 6.593, 24.733], [7.756, 6.638, 22.778], [0.835, 5.471, 19.209], [2.259, 9.536, 19.307], [6.007, 6.595, 24.733], [9.509, 3.784, 24.786], [2.577, 5.427, 21.162], [2.511, 10.475, 23.266], [0.532, 3.382, 16.76], [6.009, 1.346, 24.735], [6.009, 5.225, 23.262], [3.412, 1.837, 15.027], [9.503, 5.721, 21.071], [7.562, 6.886, 20.629], [4.148, 1.316, 20.527], [7.758, 9.362, 22.975], [6.009, 10.475, 23.265], [9.51, 9.033, 24.786], [6.01, 3.787, 24.79], [7.825, 1.449, 20.618], [4.257, 6.636, 22.776], [7.702, 5.621, 19.049], [10.086, 8.925, 17.24], [0.53, 2.986, 19.006], [6.029, 5.331, 21.05], [4.259, 4.109, 22.976], [4.258, 7.887, 24.363], [8.088, 0.537, 18.905], [2.345, 3.859, 17.318], [7.759, 2.639, 24.364], [9.49, 9.707, 19.137], [5.955, 4.36, 19.037], [4.259, 9.36, 22.976], [9.535, 2.737, 21.011], [2.533, 4.16, 19.246], [4.354, 6.7, 20.689], [9.51, 10.474, 23.263], [0.763, 9.361, 22.977], [2.509, 5.224, 23.263], [7.758, 4.111, 22.974], [6.004, 0.655, 21.1], [4.205, 5.525, 19.046], [7.503, 3.178, 19.626], [8.388, 8.041, 19.24], [2.794, 7.859, 20.3], [9.509, 1.342, 24.736], [0.758, 6.636, 22.779], [7.026, 10.245, 14.466], [7.165, 9.38, 15.206], [0.424, 0.163, 14.256], [8.806, 6.605, 17.136], [3.967, 7.555, 14.893], [1.825, 8.712, 17.419], [9.442, 4.378, 17.537], [3.43, 6.533, 14.826], [4.248, 1.346, 15.668], [6.757, 4.36, 15.882], [5.071, 0.842, 16.306], [2.466, 2.662, 20.655], [0.418, 8.462, 19.996], [9.247, 1.588, 14.601], [10.312, 1.092, 15.014], [4.518, 8.577, 14.95], [0.706, 8.247, 17.006], [4.616, 2.942, 19.412], [8.706, 3.804, 13.771], [9.592, 6.163, 11.877], [0.377, 1.389, 16.113], [6.707, 3.356, 15.139], [1.18, 1.626, 12.242], [7.332, 8.494, 15.947]]}, "structure_after_r2SCAN": {"cell_angstrom": [10.5, 10.5, 30.0], "elements": "O O O O Si O O Si O O O Si O O Si O O Si O O O O O O O O O O Si O Si O Si O O Si O Si O O O O Si O Si O O Si O O Si Si Si O O Si O O O O O Si Si O Si Si O Si Si Si O O O O O O O O O O Hf Hf Hf Hf Hf O Hf O O Hf Hf O O O O O O O O Hf O O O Hf Hf O Hf O O Hf Hf O Hf O O Hf O O O O O O Hf O O Hf Hf Hf O O Hf Hf Hf O Hf O O O O O O O O O C O La C O O O C C O O O O C O C O La O O O O O", "tags": "01000010101100001000110010110110011101110110101010101000111111100011011021212121222121112212122222112212122111122221211112211211211122221111122111111111111111111111111", "positions_angstrom": [[1.927, 1.31, 7.601], [8.29, 8.527, 12.137], [3.949, 4.829, 5.83], [0.362, 1.265, 5.48], [1.901, 1.433, 5.968], [4.692, 8.739, 5.346], [6.941, 6.236, 12.26], [2.369, 4.428, 5.96], [0.757, 4.188, 11.736], [0.579, 6.617, 7.404], [9.806, 3.93, 14.743], [5.674, 5.492, 11.544], [9.398, 4.539, 7.181], [5.057, 4.369, 8.031], [8.849, 8.543, 6.026], [2.846, 0.21, 5.454], [0.923, 9.44, 11.977], [0.757, 1.27, 8.718], [10.086, 7.746, 5.305], [2.122, 8.178, 5.825], [9.329, 0.49, 11.865], [6.798, 5.227, 15.126], [7.41, 8.107, 5.393], [7.438, 3.297, 8.406], [5.42, 2.692, 10.009], [5.612, 6.641, 6.64], [4.874, 7.894, 9.449], [2.483, 8.122, 10.437], [5.364, 5.053, 6.6], [8.682, 3.833, 11.3], [4.542, 2.812, 11.364], [6.166, 9.104, 7.464], [8.04, 3.655, 6.929], [3.021, 3.184, 11.062], [10.409, 5.136, 9.487], [8.951, 8.302, 9.188], [9.86, 1.13, 7.913], [0.292, 0.31, 12.538], [4.554, 1.302, 11.947], [0.811, 2.489, 9.753], [2.357, 2.89, 5.407], [8.355, 9.711, 9.76], [8.217, 7.006, 11.553], [6.804, 4.389, 6.119], [1.454, 2.85, 11.213], [1.598, 4.3, 7.416], [4.554, 9.126, 11.765], [5.981, 8.136, 6.156], [6.777, 0.135, 11.672], [1.528, 5.65, 5.205], [5.232, 10.509, 11.236], [9.491, 1.085, 6.326], [6.108, 3.851, 9.135], [8.904, 10.156, 5.874], [3.611, 9.394, 7.652], [0.962, 7.053, 5.887], [5.262, 4.041, 12.225], [-0.038, 8.167, 9.764], [8.062, 7.155, 9.93], [1.159, 10.43, 9.578], [6.242, 5.149, 10.083], [8.194, 9.965, 11.359], [4.029, 7.884, 10.838], [8.875, 8.168, 7.6], [4.966, 9.235, 8.543], [0.256, 5.11, 7.919], [4.372, 6.47, 11.556], [9.922, 4.793, 11.023], [3.306, 9.262, 6.053], [1.151, 9.041, 10.409], [5.107, 10.46, 9.602], [8.444, 2.309, 6.106], [1.752, 6.565, 24.448], [1.632, 0.096, 20.85], [1.748, 1.316, 24.451], [3.116, 0.041, 18.74], [5.249, 9.005, 24.507], [5.449, 4.467, 16.735], [3.496, 1.355, 22.497], [-0.237, 7.022, 16.172], [8.75, 5.194, 22.976], [3.5, 2.609, 24.081], [0.001, 7.857, 24.078], [8.661, 4.174, 19.294], [6.998, 7.858, 24.078], [-0.02, 0.314, 18.75], [0.21, 6.701, 20.414], [8.714, 0.098, 20.8], [6.999, 1.358, 22.496], [-0.0, 2.607, 24.079], [-0.042, 1.585, 20.335], [1.75, 9.006, 24.51], [5.139, 7.878, 20.309], [0.001, 4.079, 22.69], [-0.004, 1.357, 22.495], [1.75, 3.757, 24.508], [8.748, 6.562, 24.449], [6.997, 6.608, 22.494], [0.094, 5.42, 18.951], [1.501, 9.491, 19.007], [5.248, 6.564, 24.448], [8.75, 3.753, 24.502], [1.835, 5.387, 20.878], [1.752, 10.444, 22.982], [-0.156, 3.427, 16.551], [5.249, 1.316, 24.451], [5.249, 5.194, 22.978], [2.771, 2.636, 14.491], [8.744, 5.68, 20.789], [6.809, 6.85, 20.358], [3.39, 1.259, 20.24], [6.999, 9.331, 22.691], [5.25, 10.444, 22.981], [8.75, 9.002, 24.502], [5.25, 3.756, 24.505], [7.066, 1.41, 20.321], [3.497, 6.606, 22.492], [6.946, 5.589, 18.782], [9.294, 8.84, 16.944], [-0.232, 2.939, 18.709], [5.275, 5.294, 20.767], [3.499, 4.079, 22.691], [3.499, 7.856, 24.078], [7.328, 0.496, 18.614], [1.656, 3.896, 17.079], [7.0, 2.609, 24.079], [8.731, 9.667, 18.839], [5.211, 4.321, 18.76], [3.5, 9.329, 22.692], [8.778, 2.705, 20.719], [1.831, 4.134, 19.021], [3.603, 6.677, 20.411], [8.751, 10.444, 22.979], [0.003, 9.33, 22.692], [1.75, 5.194, 22.978], [6.999, 4.08, 22.69], [5.247, 0.613, 20.816], [3.479, 5.5, 18.772], [6.75, 3.133, 19.321], [7.622, 8.008, 18.971], [2.033, 7.812, 20.006], [8.75, 1.312, 24.451], [-0.001, 6.605, 22.494], [5.62, 10.354, 14.57], [5.954, 9.476, 15.232], [0.178, 0.191, 14.178], [7.919, 6.591, 16.832], [3.066, 6.701, 14.745], [1.022, 8.591, 17.16], [8.712, 4.424, 17.25], [2.647, 5.651, 14.505], [3.311, 2.095, 15.373], [6.109, 4.238, 15.635], [3.844, 1.54, 16.239], [1.703, 2.606, 20.378], [-0.349, 8.425, 19.722], [8.73, 1.269, 14.485], [9.872, 0.998, 14.903], [3.503, 7.757, 14.972], [-0.094, 8.137, 16.736], [3.862, 2.923, 19.175], [8.079, 3.491, 13.547], [9.58, 6.199, 11.83], [-0.126, 1.414, 15.993], [6.113, 3.125, 15.072], [1.195, 1.595, 12.201], [6.31, 8.576, 15.888]]}, "run_times": ["melt and quench of 2 cells with the learned potential PET-MAD, 64 runs (167 atoms): 2,798 to 6,594 s each on 4 vCPUs (AMD EPYC, Intel Xeon).", "r²SCAN relaxation, 121 runs (167 atoms): 194 to 1,022 s each on 16 vCPUs (AMD EPYC, Intel Xeon).", "HSE06 single point, 4 runs (167 atoms): 457 to 934 s each on 16 vCPUs (AMD EPYC, Intel Xeon)."]}